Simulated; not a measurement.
{"formula": "ReB4", "space_group": "P6_3/mmc", "property": "the elastic constants, and the bulk, shear and Young's moduli", "method": {"name": "small strains, starting from the crystal as relaxed in r²SCAN+D3", "program": "our DFT code", "run_in": "r²SCAN+D3", "as_run": ["Our DFT code strained the relaxed crystal, in r²SCAN+D3."], "by_quantity": ["bulk modulus: r²SCAN+D3, Hill's mean"], "in_general": "The cell is strained slightly along each independent direction, its atoms are relaxed, and the elastic constants are read from the stresses, in the ground state's own method and magnetic order. The moduli are Hill's means for a dense polycrystal at 0 K. They say how a perfect crystal gives at first, and nothing of when it yields or breaks. Our DFT code, VASP or ABINIT gives the forces and stresses, and our own scripts fit the constants to them. Outside our DFT code they also relax the atoms, and they correct VASP's stress for its cutoff."}, "notes": ["Our DFT code strained the relaxed crystal, in r²SCAN+D3."], "structure": {"cell": {"a": 2.918, "c": 10.758}, "sites": [["Re", "2c", "1/3", "2/3", 0.25], ["B", "4f", "1/3", "2/3", 0.0418], ["B", "4f", "1/3", "2/3", 0.6154]], "relaxed_in": "r²SCAN+D3", "starting_structure": "a guess, made by putting its elements into the structure of WB4 from the Open Quantum Materials Database"}, "values": {"bulk_modulus_in_GPa": 328, "shear_modulus_in_GPa": 247, "Young's_modulus_in_GPa": 593}, "notes_on_the_results": {"notes": ["Elastic constants in GPa (atoms relaxed under strains of about 2%, x along a and y in the plane of a and b): C₁₁ = 613, C₁₂ = 126, C₁₃ = 121, C₃₃ = 1080, C₄₄ = 196.", "A polycrystal, by Hill's mean: bulk modulus 328 GPa, shear modulus 247 GPa, Young's modulus 593 GPa, Poisson's ratio 0.20."]}, "run_times": {"this_calculation": ["Our DFT code, r²SCAN+D3 relaxation in a fixed cell for the elastic constants, 4 runs (10 atoms, 3,703 k-points): from 8 s (4 steps) to 46 s (5 steps) on 16 vCPUs, summing to 1.7 min."]}}